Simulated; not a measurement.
{"formula": "CrMnPd6", "space_group": "P4/mmm", "property": "orbital make-up of the electronic states", "method": {"name": "r²SCAN, with Löwdin's projections of the states", "program": "our DFT code", "known_error": "In our tests on 61 crystals, our DFT code and VASP agreed within 0.05 eV on a centre and 1 point on a share nine times in ten, but another choice of orbitals often changes a share by 10 to 60% of itself, and typically moves a centre by 0.1 eV, or by 0.3 for an early metal's d and 0.7 for a metal's p."}, "notes": ["Our DFT code projects the states on free atoms' orbitals, made orthogonal by Löwdin's method, and our own script averages over energy, so counts and shares are approximate.", "A shell's centre is the mean energy of the middle 80% of its filled states, over all its element's atoms, and its marks are the means around their 10% and 90% points. Its count includes its share of the bonds, so a formally empty shell has one too.", "Energies are from the Fermi level, and states are counted down to −12 eV, or −17 for Cr 3d. A shell may have gaps between its marks, so its centre is a mean and needn't be a level. Weight in a distant band can pull a mark far out, and the centre too.", "Densities of states are of both spins, and are converged to about 5%, except beside narrow peaks and in dips. Those at the Fermi level are averaged over about 0.1 eV, so beside a steep edge they take in its tail.", "The rest of the states lies in shells that aren't named, such as most elements' outer s, or in no orbital, as between the atoms. Most metals' empty p shells aren't projected on, so their neighbours' counts and shares take in part of that weight.", "The remaining notes are on the crystal's structure and ground state.", "r²SCAN puts the magnetic metals Cr, Fe and Co too low in energy beside many of their compounds, so one that has been made can seem unstable, most of all where that element is among its competing phases.", "r²SCAN can give a metal moments that are too large, or that the real one lacks, and can choose the wrong order."], "values": {"filled_shells": {"Cr 3d": {"electrons_per_atom": 4.8, "centre_eV": -1.81, "lower_mark_eV": -4.3, "upper_mark_eV": -0.3}, "Mn 3d": {"electrons_per_atom": 5.4, "centre_eV": -3.0, "lower_mark_eV": -4.7, "upper_mark_eV": -1.2}, "Pd 4d": {"electrons_per_atom": 9.4, "centre_eV": -2.75, "lower_mark_eV": -4.7, "upper_mark_eV": -0.8}}, "states_at_the_fermi_level_per_eV_per_atom": 0.99, "mean_states_per_eV_per_atom_in_ranges_from_the_fermi_level": {"−1.5 to 0 eV": 1.41, "−0.3 to 0 eV": 1.25, "0 to 0.3 eV": 0.7, "0 to 1.5 eV": 0.39}, "shares_at_the_fermi_level_percent": {"Pd 4d": 71, "Cr 3d": 19, "Mn 3d": 2, "the rest": 9}, "states_at_the_fermi_level_per_eV_per_atom_of_its_element": {"Cr 3d": 1.47, "Mn 3d": 0.14, "Pd 4d": 0.93}}, "structure": {"cell": {"a": 3.895, "c": 7.81}, "sites": [["Cr", "1a", 0, 0, 0], ["Mn", "1b", 0, 0, 0.5], ["Pd", "1c", 0.5, 0.5, 0], ["Pd", "1d", 0.5, 0.5, 0.5], ["Pd", "4i", 0, 0.5, 0.2489]], "relaxed_in": "r²SCAN", "starting_structure": "a calculated one from the Alexandria database"}, "ground_state": {"method": "r²SCAN", "program": "our DFT code", "energy_above_hull_meV_per_atom": 5, "magnetic_order": "antiferromagnetic"}, "notes_on_the_results": {"notes": ["Within 1.5 eV of the Fermi level the density of states, per eV and atom and averaged over about 0.1 eV, is highest (1.97) at the lower end of that range. Within 1.5 eV of the Fermi level it is lowest (0.19) at the upper end of that range."]}, "run_times": {"this_property": ["Our DFT code, r²SCAN single point with density of states (32 atoms, 147 k-points, 720-point k-mesh for the density of states, spin-polarised): 2.5 min on 16 vCPUs (AMD EPYC)."]}}